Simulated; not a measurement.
{"material": "amorphous Si₀.₈Nb₀.₂O₂.₁ on SiGe₃", "family": "amorphous insulators on silicon, germanium and other cubic channels", "design": {"channel": "SiGe3", "host": "Si", "guest": "Nb", "share": 0.2, "nitrogen": 0}, "what": "one periodic stack of amorphous Si₀.₈Nb₀.₂O₂.₁ and SiGe₃(001), with two interfaces", "formula": "Nb8Ge64O100Si56", "method": "A stack is periodic, with two abrupt interfaces on SiGe₃(001), and has no native oxide, interlayer, hydrogen or fixed charge. The insulator has just enough extra anions to take the electrons of the faces' cut bonds. The channel is an unstrained, ordered cell of eight atoms, and not a random alloy. The insulator was melted and quenched between the faces by the learned potential PET-MAD, with every mass set to 25 u, under restraints that keep the channel whole, its back bonds free of anions, the anions apart and the film unpolarised. Then r²SCAN relaxed it for up to about eight steps at one k-point, with the channel's inner planes held, and lined up the two sides by the potentials at their atoms. The insulator's edges are medians over 6 cells of the glass alone, which PET-MAD quenched and r²SCAN relaxed. They are from PBE0 with 1/ε∞ of exact exchange, in one snapshot of PET-MAD's zero-point and 300 K vibrations. The channel's edges are HSE06's at r²SCAN's lattice, with the valence edge raised as spin–orbit coupling raises r²SCAN's. The code is our DFT code, but for the channel's lattice and spin–orbit shift and the glass's ε∞, which are VASP's.", "check_against_measurements": {"summary": "This method failed its check, against internal photoemission from one group on 12 channels and photoemission from seven groups on silicon. Between channels, a change in the insulator's conduction edge over the channel's valence edge was 0.68 eV off (root mean square), where 0.5 was allowed and predicting no change gives 0.70. A change of insulator was 0.69 eV off for electrons, against 0.64, and 0.87 for holes, against 0.92. Without silica, both were about twice as far off as predicting no change. Against internal photoemission, the conduction edges of insulators other than silica lay 0.5 eV too low on silicon, on average, and 0.5 eV too high on germanium. Barriers for holes were 0.7 eV too high on average, and Al₂O₃'s and HfO₂'s on silicon 0.9 to 2.3 eV too high. Nine of the alloy channels weren't compared, SiGe among them. The channel's gap, which the barrier for electrons subtracts, is unchecked, as are the density, the permittivity and the bonds.", "properties": {}}, "caveats": ["The potential feels no long-range field, and it sets where the ions near the interface end up, and so the interface's dipole. Melting eight pairs again in r²SCAN moved their mean barriers by up to 0.7 eV, and the standard errors leave that out.", "A stack has a gap if r²SCAN gives it over 0.3 eV at its one k-point. The others are averaged in, and the mean is unsound if they are the majority.", "By our own rule, a cell is partly crystallised if its cations' strongest Bragg peak is over half a perfect crystal's. Glassy ones have 0.15 to 0.4 of it, and some lie between.", "The hybrid's gaps of these glasses can miss those of real films by about 2 eV either way. Silica's is 9.9 eV against a measured 8.9 (Afanas'ev and Stesmans, 2000)."], "this_stack": {"electron_barrier_ev": 1.836, "hole_barrier_ev": 4.87, "r2scan_gap_at_one_k_point_ev": 0.958}, "mean_of_all_stacks": {"electron_barrier_ev": 2.147, "hole_barrier_ev": 4.56, "percent_with_a_gap": 80.0}, "partly_crystallised": false, "strongest_bragg_peak_of_the_cations": 0.253, "mean_atom_of_the_channel_faces": {"bonds_to_insulator_anions": 2.188, "bonds_to_insulator_cations": 0.062, "bonds_along_the_face": 0.0, "share_with_under_four_bonds": 0.0}, "largest_force_left_ev_angstrom": 0.198, "quench_ps": 13.8, "structure_from_learned_potential": {"lattice_angstrom": [[11.229, 0.0, 0.0], [0.0, 11.229, 0.0], [0.0, 0.0, 32.975]], "sites_fractional": [["Ge", 0.0277, 0.003, 0.4264], ["Ge", 0.2606, 0.2865, 0.427], ["Ge", 0.9893, 0.4687, 0.4259], ["Ge", 0.2645, 0.753, 0.4216], ["Ge", 0.4734, 0.9734, 0.425], ["Ge", 0.7744, 0.2599, 0.4238], ["Ge", 0.4734, 0.4841, 0.4201], ["Ge", 0.7434, 0.7502, 0.4231], ["Ge", 0.3681, 0.1314, 0.3871], ["Ge", 0.3714, 0.6197, 0.3769], ["Ge", 0.8784, 0.1118, 0.384], ["Ge", 0.871, 0.6129, 0.3849], ["Si", 0.1247, 0.3742, 0.3798], ["Si", 0.124, 0.8657, 0.3816], ["Si", 0.6253, 0.3705, 0.3847], ["Si", 0.6176, 0.8759, 0.3818], ["Si", 0.2476, 0.9995, 0.3427], ["Si", 0.2439, 0.4969, 0.3387], ["Si", 0.7484, 0.9958, 0.3418], ["Si", 0.7436, 0.4947, 0.3417], ["Ge", 0.9983, 0.2454, 0.341], ["Ge", 0.9957, 0.7451, 0.3417], ["Ge", 0.5008, 0.2472, 0.3424], ["Ge", 0.5, 0.7504, 0.3392], ["Ge", 0.1264, 0.1236, 0.298], ["Ge", 0.3736, 0.3764, 0.298], ["Ge", 0.1264, 0.6236, 0.298], ["Ge", 0.3736, 0.8764, 0.298], ["Ge", 0.6264, 0.1236, 0.298], ["Ge", 0.8736, 0.3764, 0.298], ["Ge", 0.6264, 0.6236, 0.298], ["Ge", 0.8736, 0.8764, 0.298], ["Ge", 0.0014, 0.9986, 0.2544], ["Ge", 0.2486, 0.2514, 0.2544], ["Ge", 0.0014, 0.4986, 0.2544], ["Ge", 0.2486, 0.7514, 0.2544], ["Ge", 0.5014, 0.9986, 0.2544], ["Ge", 0.7486, 0.2514, 0.2544], ["Ge", 0.5014, 0.4986, 0.2544], ["Ge", 0.7486, 0.7514, 0.2544], ["Ge", 0.3736, 0.1236, 0.2119], ["Ge", 0.3736, 0.6236, 0.2119], ["Ge", 0.8736, 0.1236, 0.2119], ["Ge", 0.8736, 0.6236, 0.2119], ["Si", 0.1264, 0.3764, 0.2119], ["Si", 0.1264, 0.8764, 0.2119], ["Si", 0.6264, 0.3764, 0.2119], ["Si", 0.6264, 0.8764, 0.2119], ["Si", 0.2486, 0.9986, 0.1703], ["Si", 0.2486, 0.4986, 0.1703], ["Si", 0.7486, 0.9986, 0.1703], ["Si", 0.7486, 0.4986, 0.1703], ["Ge", 0.0014, 0.2514, 0.1703], ["Ge", 0.0014, 0.7514, 0.1703], ["Ge", 0.5014, 0.2514, 0.1703], ["Ge", 0.5014, 0.7514, 0.1703], ["Ge", 0.1264, 0.1236, 0.1277], ["Ge", 0.3736, 0.3764, 0.1277], ["Ge", 0.1264, 0.6236, 0.1277], ["Ge", 0.3736, 0.8764, 0.1277], ["Ge", 0.6264, 0.1236, 0.1277], ["Ge", 0.8736, 0.3764, 0.1277], ["Ge", 0.6264, 0.6236, 0.1277], ["Ge", 0.8736, 0.8764, 0.1277], ["Ge", 0.0063, 0.9933, 0.0842], ["Ge", 0.2421, 0.2554, 0.0854], ["Ge", 0.9981, 0.504, 0.0817], ["Ge", 0.2548, 0.7417, 0.0841], ["Ge", 0.5051, 0.9962, 0.0842], ["Ge", 0.7582, 0.2472, 0.0834], ["Ge", 0.5033, 0.4963, 0.0841], ["Ge", 0.7501, 0.7568, 0.0799], ["Ge", 0.3585, 0.1129, 0.0486], ["Ge", 0.3847, 0.6238, 0.0391], ["Ge", 0.8949, 0.1267, 0.041], ["Ge", 0.865, 0.6177, 0.0356], ["Si", 0.1337, 0.3874, 0.0406], ["Si", 0.1291, 0.8641, 0.044], ["Si", 0.6298, 0.3709, 0.0435], ["Si", 0.634, 0.8945, 0.0358], ["Si", 0.2788, 0.9588, 0.0071], ["Si", 0.2895, 0.4692, 0.0002], ["Si", 0.7628, 0.0339, 0.9951], ["Si", 0.7071, 0.5144, 0.9969], ["Ge", 0.0259, 0.2554, 0.997], ["Ge", 0.0176, 0.7355, 0.9974], ["Ge", 0.4814, 0.245, 0.0112], ["Ge", 0.5118, 0.7538, 0.997], ["Si", 0.123, 0.4774, 0.8568], ["O", 0.447, 0.7201, 0.8668], ["O", 0.0998, 0.566, 0.8954], ["O", 0.3615, 0.0068, 0.6696], ["O", 0.9198, 0.4319, 0.6303], ["Si", 0.2271, 0.7184, 0.5188], ["O", 0.0049, 0.801, 0.9475], ["O", 0.7571, 0.6549, 0.7342], ["Si", 0.3231, 0.8485, 0.5642], ["O", 0.1424, 0.2131, 0.962], ["Nb", 0.7915, 0.4997, 0.7589], ["O", 0.6942, 0.8219, 0.6783], ["Si", 0.1777, 0.6106, 0.9334], ["O", 0.1047, 0.7608, 0.7504], ["O", 0.547, 0.1258, 0.5317], ["O", 0.9251, 0.3074, 0.9597], ["O", 0.4677, 0.3923, 0.6913], ["O", 0.7431, 0.1474, 0.9635], ["O", 0.067, 0.1571, 0.5395], ["O", 0.8931, 0.352, 0.439], ["Si", 0.8231, 0.7666, 0.4984], ["O", 0.8799, 0.2818, 0.5687], ["Nb", 0.1535, 0.3501, 0.6868], ["Si", 0.7495, 0.5996, 0.8463], ["O", 0.7103, 0.6798, 0.4798], ["O", 0.6804, 0.4311, 0.4847], ["O", 0.8251, 0.3738, 0.8004], ["O", 0.3647, 0.8651, 0.4352], ["O", 0.86, 0.9903, 0.6659], ["O", 0.5842, 0.6064, 0.6855], ["O", 0.4421, 0.5015, 0.8909], ["O", 0.3852, 0.8689, 0.0016], ["O", 0.0126, 0.3917, 0.8486], ["O", 0.9509, 0.4926, 0.5509], ["O", 0.9475, 0.8956, 0.6008], ["Si", 0.9489, 0.1556, 0.5683], ["O", 0.4957, 0.7579, 0.9432], ["O", 0.8227, 0.6038, 0.8039], ["Si", 0.8733, 0.8165, 0.8549], ["O", 0.7914, 0.835, 0.5391], ["O", 0.0291, 0.2626, 0.6854], ["O", 0.3465, 0.7107, 0.5482], ["O", 0.3346, 0.02, 0.8281], ["O", 0.114, 0.9679, 0.6558], ["O", 0.501, 0.4693, 0.6076], ["O", 0.3205, 0.0665, 0.5028], ["Nb", 0.0483, 0.8239, 0.801], ["O", 0.6242, 0.6259, 0.9893], ["O", 0.3325, 0.2916, 0.5662], ["O", 0.3088, 0.8878, 0.7587], ["O", 0.3752, 0.3654, 0.7625], ["Si", 0.3963, 0.7751, 0.909], ["O", 0.6115, 0.5698, 0.8391], ["O", 0.7176, 0.9319, 0.6064], ["O", 0.1972, 0.2674, 0.4766], ["O", 0.7322, 0.4366, 0.9559], ["O", 0.0184, 0.0383, 0.9323], ["Si", 0.253, 0.9186, 0.6556], ["O", 0.5158, 0.5819, 0.4601], ["O", 0.135, 0.6214, 0.5363], ["O", 0.0325, 0.9957, 0.4803], ["O", 0.8846, 0.8796, 0.8099], ["Si", 0.405, 0.2904, 0.7214], ["O", 0.6081, 0.0328, 0.6676], ["O", 0.5775, 0.3438, 0.5509], ["O", 0.2266, 0.9966, 0.9637], ["O", 0.8527, 0.0563, 0.5533], ["O", 0.8394, 0.2679, 0.8784], ["Si", 0.8315, 0.478, 0.6657], ["Si", 0.8733, 0.4187, 0.583], ["Nb", 0.6053, 0.2602, 0.5005], ["O", 0.1656, 0.4571, 0.7325], ["Nb", 0.3853, 0.3368, 0.612], ["O", 0.2661, 0.488, 0.9458], ["O", 0.1157, 0.9795, 0.7934], ["O", 0.3383, 0.4221, 0.4367], ["Si", 0.244, 0.7779, 0.7342], ["O", 0.9345, 0.6825, 0.5044], ["O", 0.2379, 0.3878, 0.6371], ["Si", 0.4747, 0.5865, 0.8522], ["O", 0.4347, 0.9311, 0.5519], ["O", 0.8057, 0.6196, 0.6588], ["O", 0.6163, 0.2756, 0.9095], ["O", 0.2368, 0.3992, 0.8715], ["O", 0.2091, 0.8107, 0.8254], ["O", 0.7403, 0.4725, 0.5856], ["O", 0.3093, 0.6508, 0.744], ["O", 0.5881, 0.5787, 0.5393], ["O", 0.8318, 0.9334, 0.9686], ["Si", 0.9351, 0.9212, 0.9344], ["Si", 0.7209, 0.9479, 0.6556], ["O", 0.2052, 0.8596, 0.5335], ["O", 0.5032, 0.1565, 0.9666], ["Si", 0.4774, 0.0963, 0.6718], ["Nb", 0.7767, 0.2879, 0.932], ["Si", 0.3448, 0.0345, 0.8773], ["O", 0.2262, 0.7004, 0.4703], ["O", 0.0452, 0.5008, 0.4744], ["Si", 0.87, 0.3772, 0.8475], ["O", 0.2515, 0.806, 0.6867], ["O", 0.702, 0.4094, 0.6673], ["Nb", 0.2803, 0.5097, 0.7731], ["Si", 0.6225, 0.5588, 0.4922], ["O", 0.1173, 0.6207, 0.9774], ["O", 0.8321, 0.8438, 0.4563], ["Si", 0.3365, 0.4169, 0.9057], ["O", 0.396, 0.5487, 0.8138], ["O", 0.1586, 0.5347, 0.8131], ["O", 0.5259, 0.9775, 0.4752], ["O", 0.4826, 0.1692, 0.7159], ["Si", 0.457, 0.0261, 0.5156], ["O", 0.9896, 0.1211, 0.6141], ["O", 0.3905, 0.369, 0.9959], ["O", 0.1563, 0.0991, 0.4313], ["O", 0.495, 0.2667, 0.4633], ["O", 0.8865, 0.4629, 0.7124], ["Si", 0.8273, 0.9283, 0.5745], ["Si", 0.9816, 0.9928, 0.6369], ["O", 0.3595, 0.9089, 0.899], ["Si", 0.0159, 0.5686, 0.5163], ["O", 0.9987, 0.7426, 0.8506], ["Si", 0.4966, 0.2061, 0.9205], ["Si", 0.6012, 0.4694, 0.5721], ["O", 0.4654, 0.1075, 0.8867], ["Si", 0.1526, 0.0899, 0.9368], ["O", 0.7626, 0.7304, 0.8658], ["O", 0.381, 0.2921, 0.9202], ["O", 0.8087, 0.4902, 0.8713], ["O", 0.2709, 0.7102, 0.9214], ["Si", 0.2539, 0.9313, 0.8021], ["O", 0.7364, 0.194, 0.4706], ["Nb", 0.1609, 0.112, 0.4936], ["O", 0.8748, 0.9139, 0.8904], ["O", 0.2238, 0.0992, 0.8941], ["O", 0.4548, 0.1957, 0.6366], ["O", 0.2757, 0.2474, 0.7046], ["O", 0.2863, 0.8694, 0.6108], ["Si", 0.5926, 0.4639, 0.6944], ["O", 0.6409, 0.4468, 0.7421], ["Si", 0.7092, 0.684, 0.6889]]}, "structure_after_r2scan": {"lattice_angstrom": [[11.229, 0.0, 0.0], [0.0, 11.229, 0.0], [0.0, 0.0, 32.975]], "sites_fractional": [["Ge", 0.0235, 0.0066, 0.4244], ["Ge", 0.2489, 0.2847, 0.4229], ["Ge", 0.9851, 0.4706, 0.4259], ["Ge", 0.2681, 0.7547, 0.421], ["Ge", 0.4714, 0.9769, 0.4244], ["Ge", 0.7736, 0.2621, 0.4238], ["Ge", 0.4757, 0.4718, 0.4231], ["Ge", 0.7469, 0.7578, 0.42], ["Ge", 0.3678, 0.133, 0.3866], ["Ge", 0.3775, 0.6155, 0.3792], ["Ge", 0.8735, 0.113, 0.3839], ["Ge", 0.8701, 0.6143, 0.3847], ["Si", 0.1187, 0.3801, 0.3782], ["Si", 0.1255, 0.8672, 0.3825], ["Si", 0.6276, 0.3722, 0.3844], ["Si", 0.6148, 0.8797, 0.3812], ["Si", 0.2481, 0.0001, 0.3423], ["Si", 0.2461, 0.4998, 0.3387], ["Si", 0.7483, 0.9965, 0.3408], ["Si", 0.7443, 0.4959, 0.341], ["Ge", 0.9959, 0.2458, 0.3403], ["Ge", 0.9974, 0.7472, 0.3414], ["Ge", 0.5016, 0.2483, 0.3419], ["Ge", 0.4984, 0.7492, 0.3392], ["Ge", 0.1264, 0.1236, 0.298], ["Ge", 0.3736, 0.3764, 0.298], ["Ge", 0.1264, 0.6236, 0.298], ["Ge", 0.3736, 0.8764, 0.298], ["Ge", 0.6264, 0.1236, 0.298], ["Ge", 0.8736, 0.3764, 0.298], ["Ge", 0.6264, 0.6236, 0.298], ["Ge", 0.8736, 0.8764, 0.298], ["Ge", 0.0014, 0.9986, 0.2544], ["Ge", 0.2486, 0.2514, 0.2544], ["Ge", 0.0014, 0.4986, 0.2544], ["Ge", 0.2486, 0.7514, 0.2544], ["Ge", 0.5014, 0.9986, 0.2544], ["Ge", 0.7486, 0.2514, 0.2544], ["Ge", 0.5014, 0.4986, 0.2544], ["Ge", 0.7486, 0.7514, 0.2544], ["Ge", 0.3736, 0.1236, 0.2119], ["Ge", 0.3736, 0.6236, 0.2119], ["Ge", 0.8736, 0.1236, 0.2119], ["Ge", 0.8736, 0.6236, 0.2119], ["Si", 0.1264, 0.3764, 0.2119], ["Si", 0.1264, 0.8764, 0.2119], ["Si", 0.6264, 0.3764, 0.2119], ["Si", 0.6264, 0.8764, 0.2119], ["Si", 0.2486, 0.9986, 0.1703], ["Si", 0.2486, 0.4986, 0.1703], ["Si", 0.7486, 0.9986, 0.1703], ["Si", 0.7486, 0.4986, 0.1703], ["Ge", 0.0014, 0.2514, 0.1703], ["Ge", 0.0014, 0.7514, 0.1703], ["Ge", 0.5014, 0.2514, 0.1703], ["Ge", 0.5014, 0.7514, 0.1703], ["Ge", 0.1264, 0.1236, 0.1277], ["Ge", 0.3736, 0.3764, 0.1277], ["Ge", 0.1264, 0.6236, 0.1277], ["Ge", 0.3736, 0.8764, 0.1277], ["Ge", 0.6264, 0.1236, 0.1277], ["Ge", 0.8736, 0.3764, 0.1277], ["Ge", 0.6264, 0.6236, 0.1277], ["Ge", 0.8736, 0.8764, 0.1277], ["Ge", 0.0047, 0.9947, 0.0851], ["Ge", 0.2409, 0.257, 0.0859], ["Ge", 0.9972, 0.5068, 0.0823], ["Ge", 0.2529, 0.7429, 0.0844], ["Ge", 0.5031, 0.9979, 0.0848], ["Ge", 0.7571, 0.2495, 0.0843], ["Ge", 0.501, 0.4979, 0.0843], ["Ge", 0.7495, 0.7594, 0.0802], ["Ge", 0.3577, 0.1161, 0.0486], ["Ge", 0.384, 0.6283, 0.0388], ["Ge", 0.8943, 0.13, 0.0423], ["Ge", 0.8657, 0.622, 0.0355], ["Si", 0.1325, 0.3912, 0.0411], ["Si", 0.1276, 0.8676, 0.0445], ["Si", 0.63, 0.3731, 0.0439], ["Si", 0.6328, 0.898, 0.0364], ["Si", 0.2774, 0.9615, 0.0081], ["Si", 0.2896, 0.4718, 0.0014], ["Si", 0.7621, 0.0399, 0.9968], ["Si", 0.7075, 0.5184, 0.9988], ["Ge", 0.0248, 0.259, 0.9989], ["Ge", 0.0161, 0.7417, 0.9978], ["Ge", 0.4809, 0.2492, 0.0123], ["Ge", 0.5119, 0.7588, 0.9979], ["Si", 0.1243, 0.4848, 0.8568], ["O", 0.4436, 0.7283, 0.8676], ["O", 0.1054, 0.5775, 0.8945], ["O", 0.3529, 0.0238, 0.6667], ["O", 0.9175, 0.4501, 0.6314], ["Si", 0.2252, 0.7261, 0.5181], ["O", 0.0017, 0.8083, 0.9479], ["O", 0.7494, 0.6728, 0.7345], ["Si", 0.3185, 0.8598, 0.563], ["O", 0.1438, 0.2172, 0.9647], ["Nb", 0.7853, 0.5182, 0.7596], ["O", 0.6872, 0.8382, 0.6773], ["Si", 0.1786, 0.6185, 0.934], ["O", 0.0995, 0.7812, 0.7504], ["O", 0.5236, 0.1532, 0.5289], ["O", 0.9241, 0.3082, 0.961], ["O", 0.4648, 0.4078, 0.6901], ["O", 0.7397, 0.1521, 0.9652], ["O", 0.049, 0.1793, 0.5364], ["O", 0.8977, 0.347, 0.4393], ["Si", 0.8223, 0.7779, 0.4959], ["O", 0.866, 0.2977, 0.5715], ["Nb", 0.1536, 0.3694, 0.6847], ["Si", 0.7483, 0.6179, 0.8469], ["O", 0.7091, 0.692, 0.4773], ["O", 0.6933, 0.447, 0.4883], ["O", 0.8199, 0.3955, 0.802], ["O", 0.3651, 0.8683, 0.4363], ["O", 0.8524, 0.0028, 0.6621], ["O", 0.5791, 0.6223, 0.6852], ["O", 0.4382, 0.5091, 0.8906], ["O", 0.3834, 0.872, 0.0017], ["O", 0.0109, 0.4027, 0.8494], ["O", 0.9521, 0.5018, 0.552], ["O", 0.9394, 0.9095, 0.5967], ["Si", 0.9364, 0.1729, 0.5671], ["O", 0.4986, 0.7642, 0.9437], ["O", 0.8175, 0.6257, 0.8037], ["Si", 0.8685, 0.8359, 0.8557], ["O", 0.7845, 0.8533, 0.5346], ["O", 0.0287, 0.2829, 0.6829], ["O", 0.3468, 0.7232, 0.5468], ["O", 0.3338, 0.0291, 0.8297], ["O", 0.1066, 0.977, 0.6526], ["O", 0.4998, 0.4944, 0.6075], ["O", 0.3051, 0.0773, 0.5009], ["Nb", 0.042, 0.8459, 0.801], ["O", 0.6223, 0.628, 0.991], ["O", 0.3323, 0.3242, 0.5629], ["O", 0.3055, 0.9023, 0.7595], ["O", 0.3738, 0.3774, 0.7612], ["Si", 0.397, 0.783, 0.9104], ["O", 0.6115, 0.5803, 0.8412], ["O", 0.709, 0.9388, 0.6036], ["O", 0.192, 0.2786, 0.4742], ["O", 0.7358, 0.4448, 0.957], ["O", 0.0167, 0.0466, 0.9345], ["Si", 0.2469, 0.931, 0.6537], ["O", 0.5143, 0.579, 0.4612], ["O", 0.1341, 0.6284, 0.5359], ["O", 0.0292, 0.0023, 0.4785], ["O", 0.8793, 0.9005, 0.8109], ["Si", 0.4015, 0.3045, 0.7194], ["O", 0.6, 0.0473, 0.6634], ["O", 0.5825, 0.3603, 0.5542], ["O", 0.2241, 0.999, 0.9648], ["O", 0.838, 0.0749, 0.5526], ["O", 0.8332, 0.2868, 0.8794], ["Si", 0.828, 0.4957, 0.6665], ["Si", 0.8697, 0.4359, 0.5843], ["Nb", 0.6051, 0.2824, 0.5018], ["O", 0.1678, 0.474, 0.7311], ["Nb", 0.386, 0.3598, 0.6094], ["O", 0.2651, 0.4943, 0.9466], ["O", 0.1148, 0.9981, 0.7945], ["O", 0.3279, 0.4229, 0.4297], ["Si", 0.2391, 0.7944, 0.7345], ["O", 0.9292, 0.6921, 0.5065], ["O", 0.2408, 0.4073, 0.6358], ["Si", 0.4731, 0.5957, 0.8525], ["O", 0.4245, 0.9498, 0.5508], ["O", 0.8018, 0.6372, 0.6595], ["O", 0.6143, 0.2836, 0.9121], ["O", 0.2347, 0.4032, 0.8722], ["O", 0.2017, 0.8247, 0.8256], ["O", 0.7403, 0.4976, 0.587], ["O", 0.3051, 0.6679, 0.7444], ["O", 0.5895, 0.5969, 0.5388], ["O", 0.8308, 0.9385, 0.9706], ["Si", 0.9328, 0.9299, 0.936], ["Si", 0.7128, 0.9608, 0.6524], ["O", 0.1982, 0.8656, 0.5334], ["O", 0.498, 0.1598, 0.9674], ["Si", 0.47, 0.1125, 0.6682], ["Nb", 0.7751, 0.2952, 0.9339], ["Si", 0.3441, 0.0424, 0.8788], ["O", 0.2254, 0.7056, 0.47], ["O", 0.0373, 0.5092, 0.4746], ["Si", 0.8674, 0.3956, 0.8489], ["O", 0.2465, 0.8237, 0.6869], ["O", 0.6988, 0.4263, 0.6674], ["Nb", 0.2811, 0.5227, 0.7721], ["Si", 0.6254, 0.5715, 0.492], ["O", 0.1132, 0.6264, 0.9771], ["O", 0.8393, 0.8489, 0.453], ["Si", 0.3346, 0.4234, 0.9062], ["O", 0.398, 0.5597, 0.813], ["O", 0.1607, 0.5394, 0.8128], ["O", 0.5181, 0.9943, 0.4751], ["O", 0.4777, 0.1829, 0.7127], ["Si", 0.4426, 0.0443, 0.5138], ["O", 0.9853, 0.1331, 0.6114], ["O", 0.3912, 0.3738, 0.9962], ["O", 0.1393, 0.1183, 0.4299], ["O", 0.5001, 0.316, 0.4639], ["O", 0.8808, 0.481, 0.7134], ["Si", 0.8179, 0.9426, 0.5712], ["Si", 0.9749, 0.0041, 0.6333], ["O", 0.3618, 0.9173, 0.9006], ["Si", 0.0129, 0.5779, 0.5164], ["O", 0.9946, 0.7638, 0.851], ["Si", 0.4945, 0.2133, 0.922], ["Si", 0.6022, 0.491, 0.5726], ["O", 0.4641, 0.1168, 0.8875], ["Si", 0.1518, 0.0954, 0.9389], ["O", 0.7575, 0.7494, 0.8659], ["O", 0.3797, 0.3002, 0.9215], ["O", 0.8148, 0.5138, 0.8721], ["O", 0.2725, 0.7195, 0.9243], ["Si", 0.2512, 0.9445, 0.803], ["O", 0.7278, 0.205, 0.4715], ["Nb", 0.1464, 0.1278, 0.4918], ["O", 0.8705, 0.9296, 0.8922], ["O", 0.2227, 0.1052, 0.896], ["O", 0.4471, 0.2136, 0.6336], ["O", 0.271, 0.2632, 0.7033], ["O", 0.2832, 0.8767, 0.61], ["Si", 0.589, 0.4801, 0.6943], ["O", 0.6357, 0.4636, 0.7421], ["Si", 0.7031, 0.701, 0.6889]]}, "definitions": "The barrier for holes is the channel's valence edge less the insulator's, and that for electrons is the insulator's conduction edge less the channel's. By our own rule, the glass's valence edge passes over one filled level for every 20 anions, which in oxides usually puts it 0.2 to 0.7 eV under the highest, and with nitrogen can put it further. Its conduction edge passes over up to as many empty levels that are spread over fewer than ten atoms.", "run_times": ["r²SCAN and HSE06 on the channel's crystal in our DFT code (8 atoms): 227 s on 16 vCPUs (AMD EPYC).", "melt, quench and vibrations of the glass with PET-MAD, 6 runs (124 atoms): 2,899 to 3,081 s each on 4 vCPUs (AMD EPYC).", "r²SCAN relaxation of the glass in our DFT code, 6 runs (124 atoms): 140 to 520 s each on 16 vCPUs (AMD EPYC, Intel Xeon).", "levels of the glass in our DFT code, once with HSE06 and twice with dielectric-dependent PBE0, 6 runs (124 atoms): 265 to 949 s each on 16 vCPUs (AMD EPYC, Intel Xeon).", "melt and quench of the insulator on the channel with PET-MAD, 10 runs (228 atoms): 927 to 2,066 s each on 16 vCPUs (AMD EPYC).", "r²SCAN relaxation of the stack in our DFT code, 10 runs (228 atoms): 238 to 492 s each on 16 vCPUs (Intel Xeon)."]}